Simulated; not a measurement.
{"formula": "Tl2S5", "space_group": "P2_12_12_1", "property": "effective masses", "method": {"name": "r²SCAN+rVV10 without spin–orbit coupling or phonons, as the bare bands' conductivity masses, averaged over each edge's carriers at 300 K", "program": "The DFT code and BoltzTraP2 26.3.1", "known_error": "In our tests against HSE06 with spin–orbit coupling, r²SCAN's mean masses were 8% off for the electrons of 12 semiconductors and 13% off for the holes of nine, which were mostly too light."}, "notes": ["A carrier's mass is the harmonic mean over directions.", "The distance to the next band is the least at one k-point, among the states within 0.1 eV of the edge.", "Spin–orbit coupling on its heavy atoms can change the masses markedly.", "Coordinates of k are in the reciprocal axes of the conventional cell.", "The remaining notes are on the crystal's structure and ground state.", "The gap in r²SCAN+rVV10 is typically 20 to 30% too narrow, by our tests."], "caution": "Some of these results are doubtful; see the notes after them.", "structure": {"cell": {"a": 6.53, "b": 6.656, "c": 16.552}, "sites": [["Tl", "4a", 0.075, 0.2047, 0.3516], ["Tl", "4a", 0.1635, 0.4018, 0.9684], ["S", "4a", 0.0683, 0.7473, 0.327], ["S", "4a", 0.0745, 0.6211, 0.6997], ["S", "4a", 0.082, 0.3687, 0.6247], ["S", "4a", 0.0759, 0.9339, 0.9792], ["S", "4a", 0.2692, 0.8312, 0.6493]], "relaxed_in": "r²SCAN+rVV10", "starting_structure": "a measured one from the Crystallography Open Database"}, "values": {"electron_mass_mₑ": 1.4, "electron_masses_by_direction_mₑ": {"along c": 1.1, "along a": 1.3, "along b": 1.8}, "electron_density_of_states_mass_mₑ": 2.0, "effective_density_of_conduction_states_at_300_K_per_cm3": 7e+19, "conduction_bottom_at": "near k = (0.3, 0, 0)", "distance_to_the_next_conduction_band_eV": 0.05, "hole_mass_mₑ": 2.6, "hole_masses_by_direction_mₑ": {"along c": 1.9, "along b": 2.1, "along a": 6.2}, "hole_density_of_states_mass_mₑ": 5.1, "effective_density_of_valence_states_at_300_K_per_cm3": 2.9e+20, "valence_top_at": "near k = (0, 0.4, 0)", "distance_to_the_next_valence_band_eV": 0.0}, "ground_state": {"method": "r²SCAN+rVV10", "program": "dft", "energy_above_hull_meV_per_atom": 0, "magnetic_order": "none"}, "notes_on_the_results": {"notes": ["A check of the slopes at some points suggests that the interpolation makes the holes about 11% too heavy."]}, "run_times": {"this_property": ["r²SCAN+rVV10 single point with band energies, 6 runs (28 atoms, 18 k-points): from 19 s (bands at 24 k-points) to 2.9 min (bands at 320 k-points) on 16 vCPUs (AMD EPYC), summing to 11 min.", "r²SCAN+rVV10 single point with band energies (28 atoms, 18 k-points, bands at 2 k-points): 32 s on 4 vCPUs (AMD EPYC).", "BoltzTraP2, band interpolation and Boltzmann transport (28 atoms, 14 bands, 626 irreducible k-points): 12 s on 4 vCPUs (Intel Xeon).", "Together these used 3.0 vCPU-hours."]}}